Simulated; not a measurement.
{"formula": "Ag3In", "space_group": "Pm-3m", "property": "plasma frequency and Fermi velocity", "method": {"name": "r²SCAN", "program": "The DFT code and BoltzTraP2 26.3.1", "known_error": "In our tests on 28 metals, its plasma frequencies missed the measured ones by 13% in the median and were mostly too high, most of all in the magnets Fe and FeSn, at 1.7 and 2.6 times the measured."}, "notes": ["BoltzTraP2 interpolated the bands from 110 irreducible k-points. The sums over the Fermi surface are at 300 K, without spin–orbit coupling. The plasma frequency is Drude's, unscreened. All electrons are taken to have one mean free path λ, which isn't calculated. Correlations that make electrons heavier are left out.", "The remaining notes are on the crystal's structure and ground state.", "A real form can lie above another if it is made at high pressure or temperature. DFT can also misrank two forms, as r²SCAN puts rutile above anatase, and hcp Co above bcc."], "caution": "The crystal's structure or ground state is in some doubt; see the notes after the results.", "values": {"plasma_frequency_eV": 8.56, "rms_fermi_velocity_1e5_m_per_s": 13.4, "resistivity_times_mean_free_path_1e-16_ohm_m2": 9.29}, "structure": {"cell": {"a": 4.186}, "sites": [["Ag", "3c", 0, 0.5, 0.5], ["In", "1a", 0, 0, 0]], "relaxed_in": "r²SCAN", "starting_structure": "a measured one from the Crystallography Open Database"}, "ground_state": {"method": "r²SCAN", "program": "dft", "energy_above_hull_meV_per_atom": 13, "magnetic_order": "none"}, "notes_on_the_results": {"notes": ["The remaining notes are on the crystal's structure and ground state.", "The crystal lies 13 meV per atom above another structure of this formula, one built by analogy with a form of Au₃In, in space group Pmmn."]}, "run_times": {"this_property": ["r²SCAN single point with band energies, 3 runs (4 atoms, 686 k-points): from 3 s (bands at 56 k-points) to 7 s (bands at 320 k-points) on 4 vCPUs (AMD EPYC), summing to 14 s.", "BoltzTraP2, band interpolation and Boltzmann transport, 2 runs (4 atoms, 4 bands): 9 s (56 irreducible k-points) and 10 s (110 irreducible k-points) on 4 vCPUs (AMD EPYC).", "Together these used 2.2 vCPU-minutes."]}}